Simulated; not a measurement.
{"formula": "Na2NiCoF6", "space_group": "P2_1/c", "property": "magnetic ordering temperature, exchange couplings and magnons", "method": {"name": "r²SCAN+U (U = 2.4 eV on Ni and 2.3 eV on Co) fit to collinear orders' energies, with a classical Monte Carlo", "program": "The DFT code and UppASD 6.0.2", "known_error": "On oxides and fluorides with a U it was mostly too low, and came within a quarter of the measured ordering temperature for 7 of 9 in our first test but only 1 of 11 in a second, where it gave 0.1 to 2 times the measured one, and it was far too high for a ferromagnetic iodide."}, "notes": ["The couplings are from the energies of collinear orders, with the relaxed crystal held. 13 runs were made, in cells of up to 40 atoms. The k-meshes have 24 to 36 points.", "In a ferrimagnet the Curie–Weiss temperature describes only the susceptibility far above the transition, and says little about the transition itself.", "The Curie–Weiss temperature is much rougher than an ordering temperature, and can have the wrong sign where couplings compete.", "A coupling's neighbours are the number of such pairs that an atom of its first site has, on average.", "With a U the couplings and magnons may still be too strong. Classical spins order too low, which can hide that in the temperature.", "The remaining notes are on the crystal's structure and ground state.", "In our tests on five chlorides and bromides, the gap in r²SCAN with a U was up to 1.5 eV too narrow. We have tested no fluoride, whose gap may be several eV too narrow.", "r²SCAN+U can choose the wrong magnetic order, or give one to a crystal that really has none."], "structure": {"cell": {"a": 5.364, "b": 5.567, "c": 9.412, "beta": 125.06}, "sites": [["Na", "4e", 0.2653, 0.0608, 0.7472], ["Ni", "2a", 0, 0, 0], ["Co", "2d", 0.5, 0, 0.5], ["F", "4e", 0.1381, 0.0378, 0.2477], ["F", "4e", 0.2478, 0.7002, 0.0559], ["F", "4e", 0.3606, 0.1977, 0.0584]], "relaxed_in": "r²SCAN+U (U = 2.4 eV on Ni and 2.3 eV on Co)", "starting_structure": "a calculated one from the Alexandria database"}, "values": {"curie_temperature_K": 84, "mean_field_temperature_K": 118, "curie_weiss_temperature_K": -111, "model_keeps_the_order": true, "magnon_bandwidth_meV": 31, "spin_wave_stiffness_meV_Å2": 295, "exchange_stiffness_pJ_per_m": 1.0, "mean_spins_with_what_they_induce_μB": {"Ni": 2.0, "Co": 3.0}, "chief_couplings": [{"pair": "Ni–Co", "distance_Å": 3.86, "neighbours": 2, "spins": "opposed", "J_meV": -5.5}, {"pair": "Ni–Co", "distance_Å": 3.86, "neighbours": 2, "spins": "opposed", "J_meV": -5.37}, {"pair": "Ni–Co", "distance_Å": 3.86, "neighbours": 2, "spins": "opposed", "J_meV": -4.53}, {"pair": "Ni–Ni", "distance_Å": 5.45, "neighbours": 4, "spins": "parallel", "J_meV": -0.06}, {"pair": "Co–Co", "distance_Å": 5.45, "neighbours": 4, "spins": "parallel", "J_meV": -0.07}]}, "ground_state": {"method": "r²SCAN+U", "program": "dft", "energy_above_hull_meV_per_atom": 3, "magnetic_order": "ferrimagnetic"}, "notes_on_the_results": {"notes": ["They are fitted to E = −Σ J e·e over pairs of unit vectors, so a positive J favours parallel spins. There are 7 couplings, out to 5.4 Å, which take in those of longer bonds. Of the couplings, 2 are too small to tell from none, and taken as none. The fit misses the energies by 0.08 meV per spin, where those energies span 31 meV per spin.", "All of one atom's couplings add up to: Ni +30.5, Co +30.5 meV. In such a sum each counts as positive where it favours this order. In the model, parallel spins lie 31 meV per spin above this order, with the structure held.", "In the model this order is stable against every small turn, so no spiral, canting or other order lies lower.", "The magnons are from linear spin-wave theory without anisotropy. Their stiffness is the geometric mean of three principal values that run from 260 to 330 meV Å².", "With the same couplings, quantum spins that all had one S would have mean-field and Curie–Weiss temperatures (S + 1)/S times as large as these classical ones. But the model's moments differ in size, and if the real spins do too, no such factor holds."]}, "run_times": {"this_property": ["r²SCAN+U single point, 2 runs (20 atoms, 36 k-points, spin-polarised): 29 to 35 s each on 4 vCPUs (Intel Xeon).", "r²SCAN+U single point, 11 runs (spin-polarised): from 15 s (20 atoms, 36 k-points) to 63 s (40 atoms, 24 k-points) on 16 vCPUs (Intel Xeon), summing to 6.1 min.", "UppASD, classical Heisenberg Monte Carlo temperature scan with the model's ground state and spin waves (4 spins and 20 couplings per cell, supercells of some thousands of spins): 16 s on 16 vCPUs (Intel Xeon).", "Together these used 1.8 vCPU-hours."]}}